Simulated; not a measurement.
{"formula": "RbH2PO4", "space_group": "Fdd2", "property": "electric field gradients and quadrupole couplings", "method": {"name": "r²SCAN", "program": "dft", "known_error": "In our tests on 74 crystals, 83 quadrupole couplings of various elements lay typically 10% from the measured ones, and within 25% four times in five, though small ones can be far off."}, "notes": ["The gradients are for atoms at rest. Vzz is the tensor's principal value of largest size. A coupling is the size of eQVzz/h, for the isotope's tabulated quadrupole moment Q (Stone, IAEA, INDC(NDS)-0833, 2021). A site's number counts its element's sites in the structure's order.", "Our tests had no ²H. Where water or a CH₃, NH₃ or NH₄ group turns, a measured coupling is an average, and can be far smaller.", "The remaining notes are on the crystal's structure and ground state.", "The gap in r²SCAN is typically 20 to 30% too narrow, by our tests."], "structure": {"cell": {"a": 10.739, "b": 10.878, "c": 7.285}, "sites": [["Rb", "8a", 0, 0, 0], ["H", "16b", 0.0708, 0.2095, 0.6346], ["P", "8a", 0, 0, 0.5187], ["O", "16b", 0.0289, 0.3856, 0.1287], ["O", "16b", 0.1138, 0.0288, 0.3873]], "relaxed_in": "r²SCAN", "starting_structure": "a calculated one from the Materials Project"}, "values": {"sites": {"Rb": {"Vzz_1e21_V_per_m2": -2.84, "asymmetry": 0.71, "Vzz_axis": "along c", "isotope": "87Rb", "quadrupole_coupling_size_MHz": 9.16, "highest_NQR_line_MHz": 4.95}, "H": {"Vzz_1e21_V_per_m2": 1.9, "asymmetry": 0.12, "isotope": "2H", "quadrupole_coupling_size_MHz": 0.131, "highest_NQR_line_MHz": 0.103}, "P": {"Vzz_1e21_V_per_m2": -4.01, "asymmetry": 0.54}, "O1": {"Vzz_1e21_V_per_m2": 8.18, "asymmetry": 0.27, "isotope": "17O", "quadrupole_coupling_size_MHz": 5.06, "highest_NQR_line_MHz": 1.5}, "O2": {"Vzz_1e21_V_per_m2": 10.8, "asymmetry": 0.77, "isotope": "17O", "quadrupole_coupling_size_MHz": 6.66, "highest_NQR_line_MHz": 1.83}}}, "ground_state": {"method": "r²SCAN", "program": "dft", "energy_above_hull_meV_per_atom": 0, "magnetic_order": "none"}, "run_times": {"this_property": ["r²SCAN single point with electric field gradients (16 atoms, 192 k-points): 10 s on 4 vCPUs (AMD EPYC)."]}}